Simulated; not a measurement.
{"formula": "Th(BH4)3", "space_group": "Fm-3c", "property": "optical response and colour of a metal", "method": {"name": "r²SCAN", "program": "dft", "known_error": "In our tests on 21 metals, its reflectance near 633 nm missed the measured one by 4 percentage points in the median, but by 19 to 28 in copper, TiN and AuAl₂, and in an earlier test by 38 in VN."}, "notes": ["The spectrum is that of independent particles, without local fields or spin–orbit coupling. The free electrons' damping isn't calculated, but taken as 0.1 eV. The transitions between bands are smeared by 0.1 eV, and their lifetimes, which would smooth peaks and dips, are left out.", "A reflectance is a flat surface's at normal incidence, and the colour is that of its mirror reflection in daylight. They and ε are means over polarisations. The film is free-standing and has that mean ε, and the sunlight is AM1.5G. The sphere is far smaller than the wavelength, and a value for a range is a mean over photon energy. The dip is the lowest clear local minimum from 390 to 750 nm, and its place is only rough.", "These are the figures of the magnetic order that is given, and can change much with that order. The plasma energy and colour can be far off if the moments are false.", "The lowest plasmon is taken as the first energy at which ε₁ rises through zero with an ε₂ under 2, or under 5 if that zero is sharp. The strongest peak of energy loss can lie far higher."], "caution": "The crystal's structure or ground state is in some doubt; see the notes after the results.", "values": {"unscreened_plasma_energy_of_free_electrons_eV": 1.81, "lowest_plasmon_eV": 1.95, "interband_onset_eV": null, "width_of_clear_window_above_plasmon_eV": 4.0, "reflectance_percent": {"450 nm": 3, "550 nm": 0, "633 nm": 27, "650 nm": 52}, "permittivity_at_633_nm": {"ε1": 0.07, "ε2": 0.13}, "dip_in_reflectance": {"wavelength_nm": 560, "reflectance_percent": 0}, "interband_ε2": {"0.5 eV": 5.8, "0.75 eV": 12, "1 eV": 1.9, "1.25 eV": 2.6, "1.5 eV": 4.3, "2 eV": 0.06, "3 eV": 0.7, "5 eV": 0.1}, "colour_CIELAB": {"L*": 20, "a*": 55, "b*": 0, "C*": 55}, "sunlight_absorbed_by_an_opaque_piece_percent": 72, "daylight_through_a_10_nm_film_percent": 99, "absorption_of_a_small_sphere_in_water_um2_per_um3": {"400 to 700 nm": 3.0, "700 to 1350 nm": 30}, "mean_interband_ε2_from_800_to_2500_nm": 5.2}, "structure": {"cell": {"a": 11.477}, "sites": [["Th", "8b", 0, 0, 0], ["B", "24c", 0.25, 0, 0], ["H", "96i", 0, 0.0888, 0.19]], "relaxed_in": "r²SCAN", "starting_structure": "a calculated one from the Alexandria database"}, "ground_state": {"method": "r²SCAN", "program": "dft", "energy_above_hull_meV_per_atom": 52, "magnetic_order": "ferromagnetic"}, "notes_on_the_results": {"notes": ["The mean ε₁ first rises through zero at 1.19 eV, but with an ε₂ of 2.5 that is too damped to count as a plasmon. With such a loss a zero counts only if its width is under a fifth of its energy, and this one's width is 0.51 eV. The lowest zero that is sharp, or has little loss, is the plasmon at 1.95 eV.", "Up to 8 eV, the mean ε₂ of the transitions between bands has local peaks of 12 at 0.7 eV, 4.7 at 1.4 eV, 0.74 at 3.0 eV and 5.2 at 6.4 eV. It is already over 1 at 0.3 eV, the lowest energy that is looked at, so no onset is given. But it falls under 1 higher up. Counting only energies below 5 eV, it stays there longest from 1.72 eV, and that stretch ends at 5.95 eV. It stays under 1 from the plasmon up to 5.95 eV, which is a clear window of 4.00 eV.", "Between 0.5 and 5 eV, a small sphere of it in water absorbs with its most prominent peak at 1.63 eV, where its cross-section for each volume is 58 μm² per μm³ and ε is −2.1 + 2.0i. The sphere's plasmon needs ε₁ near −3.5 and a small ε₂.", "The remaining notes are on the crystal's structure and ground state.", "DFT often gives a metal weak moments that the real one lacks, so this one's may not be real.", "The ground state's Fermi level lies about 0.5 eV above a gap of about 5.2 eV, with 2 electrons between them for every 32 atoms."]}, "run_times": {"this_property": ["r²SCAN single point with independent-particle optics (32 atoms, 6×6×6 k-mesh, 182 bands, k·p interpolation between the k-points, spin-polarised): 37 s on 16 vCPUs (Intel Xeon)."]}}